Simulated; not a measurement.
{"formula": "Li5AgSe3", "space_group": "C2/c", "property": "spin–orbit splittings at the band edges", "method": {"name": "r²SCAN with spin–orbit coupling", "program": "dft", "known_error": "In our tests on 11 semiconductors with no atom heavier than tellurium, r²SCAN's split-off energies were typically 5% under the measured ones (in Carrier and Wei, arXiv:cond-mat/0403409), while its gaps are usually too narrow, and its spin splittings have had only one test against measurement (Sakano et al., arXiv:1205.3005)."}, "notes": ["The bands, and so the gap, were made self-consistent with spin–orbit coupling, with no atom moved.", "The crystal has an inversion, which with time reversal keeps every level twofold, so no band's spins are split.", "The remaining notes are on the crystal's structure and ground state.", "r²SCAN puts Cu's and Ag's filled d levels too high, so such a compound's gap is typically 0.6 to 1.1 eV too narrow, and can close."], "structure": {"cell": {"a": 13.598, "b": 6.074, "c": 8.556, "beta": 108.38}, "sites": [["Li", "4e", 0, 0.2413, 0.25], ["Li", "8f", 0.1631, 0.2569, 0.5868], ["Li", "8f", 0.1655, 0.2464, 0.078], ["Ag", "4e", 0, 0.7263, 0.25], ["Se", "4a", 0, 0, 0], ["Se", "8f", 0.173, 0.4858, 0.3366]], "relaxed_in": "r²SCAN", "starting_structure": "a calculated one from the Alexandria database"}, "values": {"r²SCAN_gap_without_the_coupling_eV": 2.34, "r²SCAN_gap_with_the_coupling_eV": 2.27, "valence_top_at": "Γ", "conduction_bottom_at": "Γ", "valence_split_off_energy_eV": 0.24, "valence_spin_splitting_meV": 0, "valence_spin_splitting_coefficient_α_eV_Å": 0, "conduction_spin_splitting_meV": 0, "conduction_spin_splitting_coefficient_α_eV_Å": 0}, "ground_state": {"method": "r²SCAN", "program": "dft", "energy_above_hull_meV_per_atom": 9, "magnetic_order": "none"}, "notes_on_the_results": {"notes": ["Without the coupling, the valence edge at Γ has three levels within 90 meV. With it, the second pair of levels there lies 62 meV lower than the first, and the third 282 meV lower. That fits one threefold level which the crystal field has split, with a split-off energy of 242 meV, though the levels' orbitals weren't examined.", "Without the coupling, the conduction edge isn't a threefold level that lies clear of the other bands, so it gets no split-off energy."]}, "run_times": {"this_property": ["r²SCAN+SOC single point with band energies (18 atoms, 30 k-points, with a search for the band edges over many further k-points): 26 s on 16 vCPUs (Intel Xeon)."]}}